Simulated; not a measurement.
{"formula": "Ag2CdSnTe3S", "space_group": "Cm", "property": "effective masses", "method": {"name": "r²SCAN+rVV10 without spin–orbit coupling or phonons, as the bare bands' conductivity masses, averaged over each edge's carriers at 300 K", "program": "The DFT code and BoltzTraP2 26.3.1"}, "notes": ["A carrier's mass is the harmonic mean over directions.", "The distance to the next band is the least at one k-point, among the states within 0.1 eV of the edge.", "A density-of-states mass gives the effective density of states at 300 K, and can lie under the conductivity mass where a band isn't parabolic.", "Spin–orbit coupling on its heavy atoms can change the masses markedly.", "Coordinates of k are in the reciprocal axes of the conventional cell.", "The remaining notes are on the crystal's structure and ground state.", "The ground state's two gaps alone don't show whether spin–orbit coupling has inverted the bands.", "r²SCAN+rVV10 puts Cu's and Ag's filled d levels too high, so such a compound's gap is typically 0.6 to 1.1 eV too narrow, and can close."], "caution": "Some of these results are doubtful; see the notes after them.", "structure": {"cell": {"a": 8.718, "b": 8.917, "c": 7.639, "beta": 124.2}, "sites": [["Ag", "4b", 0, 0.2223, 0], ["Cd", "2a", 0.4844, 0, 0.4593], ["Sn", "2a", 0.0101, 0, 0.4706], ["Te", "2a", 0.6242, 0, 0.2003], ["Te", "4b", 0.12, 0.2478, 0.7318], ["S", "2a", 0.1255, 0, 0.2416]], "relaxed_in": "r²SCAN+rVV10", "starting_structure": "a calculated one from the Open Quantum Materials Database"}, "values": {"electron_mass_mₑ": 0.092, "electron_masses_by_direction_mₑ": {"at 17° from a": 0.08, "along b": 0.097, "at 17° from the normal to the ab plane": 0.1}, "electron_density_of_states_mass_mₑ": 0.081, "effective_density_of_conduction_states_at_300_K_per_cm3": 5.8e+17, "conduction_bottom_at": "Γ", "distance_to_the_next_conduction_band_eV": 1.61, "hole_mass_mₑ": 0.41, "hole_masses_by_direction_mₑ": {"at 8° from a": 0.17, "at 8° from the normal to the ab plane": 0.83, "along b": 3.4}, "hole_density_of_states_mass_mₑ": 1.0, "effective_density_of_valence_states_at_300_K_per_cm3": 2.5e+19, "valence_top_at": "near k = (0, 0.14, 0)", "distance_to_the_next_valence_band_eV": 0.12}, "ground_state": {"method": "r²SCAN+rVV10", "program": "dft", "energy_above_hull_meV_per_atom": 53, "magnetic_order": "none"}, "notes_on_the_results": {"notes": ["HSE06 puts the valence top at Γ, so the holes' masses may differ from these.", "The gap of these bands, 0.23 eV, is well under HSE06's with spin–orbit coupling, 0.53, so a light band's mass is probably too light."], "on_the_method": {"known_error": "These bands' gap is far from HSE06's, which our tests don't cover, and a light band's mass can then be off by a factor of two or more."}}, "run_times": {"this_property": ["r²SCAN+rVV10 single point with band energies, 5 runs (8 atoms, 100 k-points): from 15 s (bands at 72 k-points) to 41 s (bands at 320 k-points) on 16 vCPUs (AMD EPYC), summing to 2.3 min.", "r²SCAN+rVV10 single point with band energies, 2 runs (8 atoms, 100 k-points): 28 s (bands at 1 k-point) and 31 s (bands at 20 k-points) on 4 vCPUs (AMD EPYC).", "BoltzTraP2, band interpolation and Boltzmann transport (8 atoms, 4 bands, 609 irreducible k-points): 34 s on 4 vCPUs (AMD EPYC).", "Together these used 42 vCPU-minutes."]}}